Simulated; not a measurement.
{"formula": "KAl3(SO4)2(OH)6", "space_group": "R-3m", "property": "the elastic constants, and the bulk, shear and Young's moduli, in a hybrid", "method": {"name": "small strains in a hybrid, starting from the crystal as relaxed in B3LYP", "program": "dft", "run_in": "B3LYP", "as_run": ["The DFT code strained the relaxed crystal in B3LYP. Its stresses are corrected for a coarse k-mesh by runs of r²SCAN."], "by_quantity": ["bulk modulus: B3LYP, Hill's mean"], "in_general": "The crystal is strained slightly along each independent direction, in the hybrid that relaxed it and its own magnetic order. Each cell's atoms are relaxed on a coarse k-mesh, and r²SCAN's change of stress on a fine one corrects for that, except in a magnetic or correlated insulator, or where a strain nearly closes r²SCAN's gap. The moduli are Hill's means at 0 K. The DFT code relaxes the crystal and each strained cell's atoms, and gives the stresses. Our own scripts combine them and fit the constants."}, "notes": ["The DFT code strained the relaxed crystal in B3LYP. Its stresses are corrected for a coarse k-mesh by runs of r²SCAN."], "caution": "Some of these results are doubtful; see the notes after them.", "structure": {"cell": {"a": 7.038, "c": 17.82}, "sites": [["K", "3a", 0, 0, 0], ["Al", "9d", 0.5, 0, 0.5], ["H", "18h", 0.139, 0.861, 0.5539], ["S", "6c", 0, 0, 0.2997], ["O", "6c", 0, 0, 0.3812], ["O", "18h", 0.1144, 0.8856, 0.7295], ["O", "18h", 0.1262, 0.8738, 0.1405]], "relaxed_in": "B3LYP", "starting_structure": "a measured one from the Crystallography Open Database"}, "values": {"bulk_modulus_in_GPa": 53, "shear_modulus_in_GPa": 44, "Young's_modulus_in_GPa": 103}, "notes_on_the_results": {"notes": ["Elastic constants in GPa (atoms relaxed under strains of about 1%, x along a and y in the plane of a and b): C₁₁ = 170, C₁₂ = 41.9, C₁₃ = 17.9, C₃₃ = 55.3, C₄₄ = 33.5, C₁₄ = 1.2.", "A polycrystal, by Hill's mean: bulk modulus 52.6 GPa, shear modulus 43.8 GPa, Young's modulus 103 GPa, Poisson's ratio 0.17. The crystal is so anisotropic that the mean is only a rough guide, since Reuss's and Voigt's bounds put the bulk modulus between 44.1 and 61.1 GPa.", "Held at the hybrid's lattice and not its own, and with its atoms relaxed, r²SCAN gives a bulk modulus of 46.2 GPa and a shear modulus of 41.6 GPa."]}, "run_times": {"this_calculation": ["r²SCAN relaxation in a fixed cell for the elastic constants, 5 runs (26 atoms, 4×4×4 k-mesh): from 15 s to 36 s (both of those: 6 steps) on 16 vCPUs, summing to 1.8 min.", "B3LYP relaxation in a fixed cell for the elastic constants, 4 runs (26 atoms, 16 k-points): from 13 s (2 steps) to 16 s (3 steps) on 16 vCPUs, summing to 59 s.", "r²SCAN single point for the elastic constants, 8 runs (26 atoms): from 7 s (16 k-points) to 16 s (4×4×4 k-mesh) on 4 vCPUs (AMD EPYC), summing to 94 s.", "Together these used 50 vCPU-minutes."]}}